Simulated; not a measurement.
{"formula": "IrS2Br", "space_group": "R-3m", "property": "relaxed structure and formation energy", "method": {"name": "r²SCAN", "program": "dft", "known_error": "On compounds other than oxides and halides in our tests, it missed measured formation enthalpies by 0.06 eV per atom and volumes by 1.6% on average. Its competing phases and elements may have used any of our builds. Put on one zero, their energies agreed within 0.13 meV per atom in nine of ten, but about one magnetic run in fifty ended in another state."}, "notes": ["A learned potential took the relaxation's first steps, and DFT finished it. No distortion of lower symmetry was looked for, except any that an order of spins or orbitals brings, so the crystal may be unstable against one.", "The values with spin–orbit coupling rest on a further run, with no atom moved. All the others leave it out.", "The hull is built from a list of measured and predicted phases of these elements, in the same method. Most of those were relaxed by a learned potential and then loosely by DFT, which in a few left the potential's cell as it was.", "In our tests the cohesive energies of 22 transition metals missed by 0.4 eV per atom on average, and a compound carries its elements' errors in proportion.", "The formation energy is relative to fcc Ir, orthorhombic S₈ and solid Br₂.", "Our list of phases has no other structure of this formula, so none was compared."], "caution": "Some of these results are doubtful; see the notes after them.", "structure": {"cell": {"a": 3.65, "c": 21.45}, "sites": [["Ir", "3a", 0, 0, 0], ["S", "6c", 0, 0, 0.3849], ["Br", "3b", 0, 0, 0.5]], "relaxed_in": "r²SCAN", "before_relaxation": {"source": "a calculated one from the Alexandria database", "space_group": "R-3m", "cell": {"a": 3.677, "c": 21.473}, "sites": [["Ir", "3a", 0, 0, 0], ["S", "6c", 0, 0, 0.3846], ["Br", "3b", 0, 0, 0.5]]}}, "values": {"formation_energy_eV_per_atom": -0.342, "energy_above_hull_meV_per_atom": 74, "cohesive_energy_eV_per_atom": 3.93, "band_gap_eV": 0.86, "gap_is_direct": false, "least_direct_gap_eV": 1.4, "density_g_per_cm3": 6.77, "volume_Å3_per_atom": 20.63, "magnetic_order": "none", "formation_energy_with_spin_orbit_eV_per_atom": -0.344, "band_gap_with_spin_orbit_eV": 0.9, "least_direct_gap_with_spin_orbit_eV": 1.44, "dimensions_of_bonding": 3, "is_polar": false, "nearest_neighbours_Å": {"Ir–S": 2.38, "S–Br": 2.47}, "neighbours": {"Ir": "6 S at 2.38 Å [IrS₆ octahedron, angles 80 to 100°]", "S": "3 Ir at 2.38 Å and 1 Br at 2.47 Å", "Br": "2 S at 2.47 Å (180° apart)"}, "shortest_distances_of_other_pairs_Å": {"Ir–Ir": 3.65}, "lowest_mixture_of_other_formulas": [{"formula": "IrS2", "space_group": "Pnma", "share_of_atoms": 0.5, "formation_energy_eV_per_atom": -0.52, "structure_is_from": "the Materials Project"}, {"formula": "Ir2S9Br6", "space_group": "I4_1/a", "share_of_atoms": 0.315, "formation_energy_eV_per_atom": -0.25, "structure_is_by_analogy": true}, {"formula": "IrBr3", "space_group": "C2/m", "share_of_atoms": 0.185, "formation_energy_eV_per_atom": -0.416, "structure_is_from": "the Materials Project"}], "energy_above_that_mixture_meV_per_atom": 74}, "notes_on_the_results": {"notes": ["No moments survive from a start with parallel spins.", "The band gap is indirect, from a point near k = (0.16, 0, 0.21) to a point near k = (0.37, 0, 0.8). The least direct gap lies at a point near k = (0.29, 0, 0.79). Here k is in the reciprocal axes of the conventional cell.", "In our tests on compounds of Rh, Ir, Pd, Pt or Au with oxygen or a halogen, so narrow a gap in r²SCAN was typically 45 to 65% narrower than HSE06's, which may itself be too wide."]}, "run_times": {"relaxation_and_ground_state": ["The learned potential PET-MAD, first guess at the structure, which DFT may not use (4 atoms): 15 s on 4 vCPUs (AMD EPYC).", "r²SCAN single point, 3 runs (4 atoms): from 5 s (196 k-points) to 7 s (108 k-points, spin-polarised) on 4 vCPUs (Intel Xeon), summing to 18 s.", "r²SCAN relaxation (4 atoms, 108 k-points, 5 steps): 7 s on 4 vCPUs (Intel Xeon).", "r²SCAN single point with band energies, 4 runs (4 atoms, 338 k-points): from 6 s (bands at 15 k-points) to 10 s (bands at 157 k-points) on 4 vCPUs (Intel Xeon), summing to 31 s.", "r²SCAN+SOC single point with band energies (4 atoms, 196 k-points, bands at 12 k-points): 8 s on 4 vCPUs (Intel Xeon).", "Together these used 5.3 vCPU-minutes."]}}